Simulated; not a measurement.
{"formula": "CsPbNpCl6", "space_group": "Imma", "property": "electric field gradients and quadrupole couplings", "method": {"name": "r²SCAN+U (U = 1 eV on Np)", "program": "dft", "known_error": "In our tests on 74 crystals, none a known magnet or with a U, 83 quadrupole couplings lay typically 10% from the measured ones, but small ones can be far off, and in four salts with nearly degenerate d orbitals Fe's Mössbauer splittings were mostly 1.6 to 3 times too large."}, "notes": ["The gradients are for atoms at rest. Vzz is the tensor's principal value of largest size. A coupling is the size of eQVzz/h, for the isotope's tabulated quadrupole moment Q (Stone, IAEA, INDC(NDS)-0833, 2021). A site's number counts its element's sites in the structure's order.", "Spin–orbit coupling is left out, which can move the gradients at and beside Pb and Np. In our tests it moved some heavy elements' by next to nothing, and Bi's in Bi₂Se₃ by over half.", "We haven't compared a gradient at Pb with measurement, so the known error doesn't cover it.", "The gradients are those of the magnetic state, whose order, uneven filling of the orbitals or slight distortion can give a site a gradient or an asymmetry that the structure's symmetry forbids. Where it makes a site's atoms differ, the largest is given. An NQR line leaves out the hyperfine field of that order, which would split it.", "The remaining notes are on the crystal's structure and ground state.", "The ground state's moments on neptunium are the spins alone, without the orbital moments that spin–orbit coupling brings. The real moments on neptunium, and their order, may be quite different, or they may vanish.", "With spin–orbit coupling a gap in r²SCAN+U is usually too narrow, so it needn't be nearer the real one than the gap without.", "r²SCAN+U can choose the wrong magnetic order, or give one to a crystal that really has none."], "caution": "The crystal's structure or ground state is in some doubt; see the notes after the results.", "structure": {"cell": {"a": 9.933, "b": 10.343, "c": 14.822}, "sites": [["Cs", "4e", 0, 0.25, 0.5737], ["Pb", "4c", 0.25, 0.25, 0.25], ["Np", "4a", 0, 0, 0], ["Cl", "4e", 0, 0.25, 0.3429], ["Cl", "4e", 0, 0.25, 0.9341], ["Cl", "16j", 0.2014, 0.0407, 0.123]], "relaxed_in": "r²SCAN+U (U = 1 eV on Np)", "starting_structure": "a calculated one from the Alexandria database"}, "values": {"sites": {"Cs": {"Vzz_1e21_V_per_m2": -3.9, "asymmetry": 0.22, "isotope": "133Cs", "quadrupole_coupling_size_MHz": 0.324, "highest_NQR_line_MHz": 0.069}, "Pb": {"Vzz_1e21_V_per_m2": -13.7, "asymmetry": 0.59}, "Np": {"Vzz_1e21_V_per_m2": null}, "Cl1": {"Vzz_1e21_V_per_m2": -5.91, "asymmetry": 0.52, "Vzz_axis": "along b", "isotope": "35Cl", "quadrupole_coupling_size_MHz": 11.7, "highest_NQR_line_MHz": 6.1}, "Cl2": {"Vzz_1e21_V_per_m2": 5.03, "asymmetry": 0.36, "Vzz_axis": "along b", "isotope": "35Cl", "quadrupole_coupling_size_MHz": 9.95, "highest_NQR_line_MHz": 5.08}, "Cl3": {"Vzz_1e21_V_per_m2": 4.71, "asymmetry": 0.79, "Vzz_axis": "towards a neighbouring Pb", "isotope": "35Cl", "quadrupole_coupling_size_MHz": 9.31, "highest_NQR_line_MHz": 5.12}}}, "ground_state": {"method": "r²SCAN+U", "program": "dft", "energy_above_hull_meV_per_atom": 107, "magnetic_order": "antiferromagnetic"}, "notes_on_the_results": {"notes": ["In 10²¹ V/m², Vzz comes out as +19.0 (asymmetry 0.09) at Np. That isn't given as a value, since the f shell may be partly filled, and this calculation can't be relied on for which of its orbitals are filled.", "By Löwdin's projections, Cl1's p orbital along the axis of Vzz holds 1.94 electrons, and the two across it 1.79 each on average; Cl2's p orbital along the axis of Vzz holds 1.73 electrons, and the two across it 1.86 each on average; Cl3's p orbital along the axis of Vzz holds 1.75 electrons, and the two across it 1.87 each on average. These counts move charge from anions to cations, so they compare only between sites with like neighbours, and to about 0.03 electron. In our tests an imbalance of under 0.2 electron followed the gradient poorly.", "The remaining notes are on the crystal's structure and ground state.", "The electrons with a U may settle in several states, and this is the lowest that a search found in this cell."]}, "run_times": {"this_property": ["r²SCAN+U single point with electric field gradients (18 atoms, 48 k-points, spin-polarised): 1.7 min on 16 vCPUs (Intel Xeon).", "r²SCAN+U single point (18 atoms, 48 k-points, spin-polarised): 45 s on 16 vCPUs (AMD EPYC).", "Together these used 40 vCPU-minutes."]}}